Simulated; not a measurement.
{"series": "The ions of Mo(allyl)ₙ, in the gas", "what_changes": "the number of allyl ligands, n", "about": "These values are gathered from the members' own records, and the series may have further members that aren't given here. A pair of members is compared in the methods that have both. The methods disagree on it if two put it in opposite orders, each by more than any stated margin, and it's otherwise too close to tell if one is within that margin. Signs are counted likewise. A percentage is null where the mean size is within the margin. Agreement between methods doesn't show that they're right.", "quantities": [{"quantity": "the vertical ionisation energy, in eV", "methods_and_checks": ["Single points in PySCF, in a triple-zeta basis with diffuse functions (quadruple zeta for CCSD(T)), on ωB97X-D3(BJ) structures, with a shared spin–orbit shift and, unless the value is vertical, zero-point energy. A member may never have been made. The check that follows covers only the members that are marked as within it. On 24 measured vertical ionisation energies of transition metals' compounds (d⁰ and d¹⁰ halides and oxides, metallocenes and two carbonyls), ωB97M-V is off by a mean of 0.22 eV (2.3%), which passes the limit of 5% that was set beforehand, as do its trends."], "members": [{"member": "Mo(allyl)", "ωB97M-V": 6.49, "PBE0-D3(BJ)": 6.53, "r²SCAN-D4": 6.59, "B2GP-PLYP-D3(BJ)": 6.62, "CCSD(T)": 6.6}, {"member": "Mo(allyl)2", "note": "The quintet of Mo(allyl)2 lies too close to its triplet to be sure of its spin.", "ωB97M-V": 6.7, "PBE0-D3(BJ)": 6.73, "r²SCAN-D4": 6.78, "B2GP-PLYP-D3(BJ)": 6.89, "CCSD(T)": 6.84}, {"member": "Mo(allyl)3", "ωB97M-V": 6.89, "PBE0-D3(BJ)": 6.86, "r²SCAN-D4": 6.86, "B2GP-PLYP-D3(BJ)": 7.04}], "agreement": {"margin": 0.05, "all methods": {"on_each_member's_sign": {"agree": 3, "disagree": 0}, "on_each_pair's_order": {"agree": 3, "disagree": 0}}, "PBE0-D3(BJ) against ωB97M-V": {"on_each_member's_sign": {"agree": 3, "disagree": 0}, "on_each_pair's_order": {"agree": 3, "disagree": 0}, "mean_difference": 0.0133, "mean_absolute_difference_as_percent_of_the_mean_size": 0.5, "mean_absolute_difference_in_changes_between_members_as_percent_of_their_mean_size": 17.5}, "r²SCAN-D4 against ωB97M-V": {"on_each_member's_sign": {"agree": 3, "disagree": 0}, "on_each_pair's_order": {"agree": 3, "disagree": 0}, "mean_difference": 0.05, "mean_absolute_difference_as_percent_of_the_mean_size": 1.0, "mean_absolute_difference_in_changes_between_members_as_percent_of_their_mean_size": 32.5}, "B2GP-PLYP-D3(BJ) against ωB97M-V": {"on_each_member's_sign": {"agree": 3, "disagree": 0}, "on_each_pair's_order": {"agree": 3, "disagree": 0}, "mean_difference": 0.157, "mean_absolute_difference_as_percent_of_the_mean_size": 2.3, "mean_absolute_difference_in_changes_between_members_as_percent_of_their_mean_size": 15.0}, "CCSD(T) against ωB97M-V": {"on_each_member's_sign": {"agree": 2, "disagree": 0}, "on_each_pair's_order": {"agree": 1, "disagree": 0}, "mean_difference": 0.125, "mean_absolute_difference_as_percent_of_the_mean_size": 1.9, "mean_absolute_difference_in_changes_between_members_as_percent_of_their_mean_size": 14.3}}}, {"quantity": "the adiabatic ionisation energy, in eV", "methods_and_checks": ["Single points in PySCF, in a triple-zeta basis with diffuse functions (quadruple zeta for CCSD(T)), on ωB97X-D3(BJ) structures, with a shared spin–orbit shift and, unless the value is vertical, zero-point energy. A member may never have been made. Each ion has the lowest form that any start reached. Other isomers weren't searched for, and may lie lower. The check that follows covers only the members that are marked as within it. On 23 measured adiabatic ionisation energies of transition metals' compounds (small oxides, carbonyls, Cp compounds and three monofluorides), ωB97M-V is off by a mean of 0.22 eV (2.9%), which passes the limit of 5% that was set beforehand, as do its trends."], "members": [{"member": "Mo(allyl)", "ωB97M-V": 5.93, "PBE0-D3(BJ)": 6.02, "r²SCAN-D4": 6.09, "B2GP-PLYP-D3(BJ)": 6.08, "CCSD(T)": 6.07}, {"member": "Mo(allyl)2", "note": "The quintet of Mo(allyl)2 lies too close to its triplet to be sure of its spin.", "ωB97M-V": 6.17, "PBE0-D3(BJ)": 6.23, "r²SCAN-D4": 6.24, "B2GP-PLYP-D3(BJ)": 6.35, "CCSD(T)": 6.32}, {"member": "Mo(allyl)3", "note": "The triplet of Mo(allyl)3⁺ lies too close to its singlet to be sure of its spin.", "ωB97M-V": 6.38, "PBE0-D3(BJ)": 6.36, "r²SCAN-D4": 6.33, "B2GP-PLYP-D3(BJ)": 6.21}], "agreement": {"margin": 0.05, "all methods": {"on_each_member's_sign": {"agree": 3, "disagree": 0}, "on_each_pair's_order": {"agree": 2, "disagree": 1}}, "PBE0-D3(BJ) against ωB97M-V": {"on_each_member's_sign": {"agree": 3, "disagree": 0}, "on_each_pair's_order": {"agree": 3, "disagree": 0}, "mean_difference": 0.0433, "mean_absolute_difference_as_percent_of_the_mean_size": 0.9, "mean_absolute_difference_in_changes_between_members_as_percent_of_their_mean_size": 24.4}, "r²SCAN-D4 against ωB97M-V": {"on_each_member's_sign": {"agree": 3, "disagree": 0}, "on_each_pair's_order": {"agree": 3, "disagree": 0}, "mean_difference": 0.06, "mean_absolute_difference_as_percent_of_the_mean_size": 1.5, "mean_absolute_difference_in_changes_between_members_as_percent_of_their_mean_size": 46.7}, "B2GP-PLYP-D3(BJ) against ωB97M-V": {"on_each_member's_sign": {"agree": 3, "disagree": 0}, "on_each_pair's_order": {"agree": 2, "disagree": 1}, "mean_difference": 0.0533, "mean_absolute_difference_as_percent_of_the_mean_size": 2.7, "mean_absolute_difference_in_changes_between_members_as_percent_of_their_mean_size": 77.8}, "CCSD(T) against ωB97M-V": {"on_each_member's_sign": {"agree": 2, "disagree": 0}, "on_each_pair's_order": {"agree": 1, "disagree": 0}, "mean_difference": 0.145, "mean_absolute_difference_as_percent_of_the_mean_size": 2.4, "mean_absolute_difference_in_changes_between_members_as_percent_of_their_mean_size": 4.2}}}, {"quantity": "the adiabatic electron affinity, in eV", "methods_and_checks": ["Single points in PySCF, in a triple-zeta basis with diffuse functions (quadruple zeta for CCSD(T)), on ωB97X-D3(BJ) structures, with a shared spin–orbit shift and, unless the value is vertical, zero-point energy. A member may never have been made. Each ion has the lowest form that any start reached. Other isomers weren't searched for, and may lie lower. The check that follows covers only the members that are marked as within it. On 36 measured adiabatic electron affinities of transition metals' compounds (mostly oxides and carbonyls, with only two halides), ωB97M-V is off by a mean of 0.20 eV (9.8%), which passes the limit of 12% that was set beforehand, as do its trends."], "members": [{"member": "Mo(allyl)", "note": "The triplet of Mo(allyl)⁻ lies too close to its quintet to be sure of its spin.", "ωB97M-V": 0.56, "PBE0-D3(BJ)": 0.66, "r²SCAN-D4": 0.67, "B2GP-PLYP-D3(BJ)": 0.56, "CCSD(T)": 0.71}, {"member": "Mo(allyl)2", "note": "The methods disagree on the spin of Mo(allyl)2⁻: the doublet is lower in B2GP-PLYP-D3(BJ), by up to 0.05 eV. The relaxed Mo(allyl)2⁻ is taken as the quartet in every method. The quintet of Mo(allyl)2 lies too close to its triplet to be sure of its spin.", "ωB97M-V": 0.84, "PBE0-D3(BJ)": 0.78, "r²SCAN-D4": 0.76, "B2GP-PLYP-D3(BJ)": 0.75, "CCSD(T)": 0.84}, {"member": "Mo(allyl)3", "ωB97M-V": 1.27, "PBE0-D3(BJ)": 1.29, "r²SCAN-D4": 1.32, "B2GP-PLYP-D3(BJ)": 1.53}], "agreement": {"margin": 0.05, "all methods": {"on_each_member's_sign": {"agree": 3, "disagree": 0}, "on_each_pair's_order": {"agree": 3, "disagree": 0}}, "PBE0-D3(BJ) against ωB97M-V": {"on_each_member's_sign": {"agree": 3, "disagree": 0}, "on_each_pair's_order": {"agree": 3, "disagree": 0}, "mean_difference": 0.02, "mean_absolute_difference_as_percent_of_the_mean_size": 6.7, "mean_absolute_difference_in_changes_between_members_as_percent_of_their_mean_size": 22.5}, "r²SCAN-D4 against ωB97M-V": {"on_each_member's_sign": {"agree": 3, "disagree": 0}, "on_each_pair's_order": {"agree": 3, "disagree": 0}, "mean_difference": 0.0267, "mean_absolute_difference_as_percent_of_the_mean_size": 9.0, "mean_absolute_difference_in_changes_between_members_as_percent_of_their_mean_size": 26.8}, "B2GP-PLYP-D3(BJ) against ωB97M-V": {"on_each_member's_sign": {"agree": 3, "disagree": 0}, "on_each_pair's_order": {"agree": 3, "disagree": 0}, "mean_difference": 0.0567, "mean_absolute_difference_as_percent_of_the_mean_size": 13.1, "mean_absolute_difference_in_changes_between_members_as_percent_of_their_mean_size": 49.3}, "CCSD(T) against ωB97M-V": {"on_each_member's_sign": {"agree": 2, "disagree": 0}, "on_each_pair's_order": {"agree": 1, "disagree": 0}, "mean_difference": 0.075, "mean_absolute_difference_as_percent_of_the_mean_size": 10.7, "mean_absolute_difference_in_changes_between_members_as_percent_of_their_mean_size": 53.6}}}, {"quantity": "the peak of the total cross section for ionisation by electrons, in Å²", "methods_and_checks": ["The binary-encounter-Bethe (BEB) model, on PySCF's Hartree–Fock orbitals with its threshold moved to DFT's ionisation energy, or on G₀W₀'s levels from ωB97X-D3(BJ). Both have core potentials beyond Ne. On 1 measured peak cross section of a transition metal's compound, BEB on Hartree–Fock's levels is off by 0.30 Å² (2.0%), but that is too few to judge."], "members": [{"member": "Mo(allyl)", "BEB on Hartree–Fock's levels": 14.6, "BEB on G₀W₀'s levels": 17.3}, {"member": "Mo(allyl)2", "note": "The quintet of Mo(allyl)2 lies too close to its triplet to be sure of its spin.", "BEB on Hartree–Fock's levels": 21.1, "BEB on G₀W₀'s levels": 24.7}, {"member": "Mo(allyl)3", "BEB on Hartree–Fock's levels": 28.0, "BEB on G₀W₀'s levels": 32.8}], "agreement": {"BEB on G₀W₀'s levels against BEB on Hartree–Fock's levels": {"on_each_member's_sign": {"agree": 3, "disagree": 0}, "on_each_pair's_order": {"agree": 3, "disagree": 0}, "mean_difference": 3.7, "mean_absolute_difference_as_percent_of_the_mean_size": 17.4, "mean_absolute_difference_in_changes_between_members_as_percent_of_their_mean_size": 15.7}}}, {"quantity": "the mean static electronic polarisability, in Å³", "methods_and_checks": ["ωB97M-V without its VV10 term, in PySCF, with all electrons in x2c-TZVPPall and diffuse functions. The polarisability is the electronic part alone, from the dipole in small static fields. The check that follows covers only the members that are marked as within it. On 16 measured polarisabilities (of hydrides, halides, three metallocenes and OsO4), ωB97M-V is off by a mean of 0.31 Å³ (3.6%), which passes the limit of 6% that was set beforehand, as do its trends."], "members": [{"member": "Mo(allyl)", "ωB97M-V": 13.3}, {"member": "Mo(allyl)2", "note": "The quintet of Mo(allyl)2 lies too close to its triplet to be sure of its spin.", "ωB97M-V": 18.0}, {"member": "Mo(allyl)3", "ωB97M-V": 22.0}]}]}